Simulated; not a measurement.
{"formula": "Mg5Pd4In", "space_group": "P4/mmm", "property": "Bader charges", "method": {"name": "r²SCAN, with Bader's analysis of the density", "program": "our DFT code", "known_error": "In our tests on over 100 crystals, our DFT code's and VASP's mean charges of an element differed by 0.01 e in the median, and by about 0.3 e at most, in perchlorates, where our DFT code's match a calculation with all the electrons."}, "notes": ["Sites are numbered by element in the order of the structure's list, and are given only where an element's atoms differ by 0.05 e or more.", "A Bader charge is not an oxidation state: in a salt it's usually smaller, and in an alloy it also counts how the atoms share the space.", "Our own script averages the atoms' charges, and gives any maximum of the density on a bond between two like atoms of a non-metal or metalloid to those atoms.", "Electrons between the atoms, as in an electride, count as an atom's unless the density has a maximum there."], "structure": {"cell": {"a": 3.112, "c": 17.611}, "sites": [["Mg", "1a", 0, 0, 0], ["Mg", "2g", 0, 0, 0.1838], ["Mg", "2g", 0, 0, 0.3678], ["Pd", "2h", 0.5, 0.5, 0.0912], ["Pd", "2h", 0.5, 0.5, 0.2765], ["In", "1d", 0.5, 0.5, 0.5]], "relaxed_in": "r²SCAN", "starting_structure": "a calculated one from the Alexandria database"}, "values": {"mean_charges_e": {"Mg": 1.56, "Pd": -1.71, "In": -1.0}, "charges_of_unlike_sites_e": {"Pd1": -1.59, "Pd2": -1.82}, "mean_basin_volumes_Å3": {"Mg": 5.9, "Pd": 27.0, "In": 32.9}}, "ground_state": {"method": "r²SCAN", "program": "our DFT code", "energy_above_hull_meV_per_atom": 0, "magnetic_order": "none"}, "run_times": {"this_property": ["Our DFT code, r²SCAN single point with Bader charges (10 atoms, 484 k-points): 19 s on 4 vCPUs (AMD EPYC)."]}}